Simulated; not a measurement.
{"formula": "Zn2GaCr3Se8", "space_group": "R-3m", "property": "band gap and magnetic moments under pressure", "method": {"name": "r²SCAN, from cells of slightly less and more volume with the shape and atoms relaxed, at 0 K", "program": "dft", "known_error": "In our tests of r²SCAN on nine mostly stiff crystals without moments, the gap's dE/d ln V was on average 1.0 eV from the measured one and its dE/dP 7 meV per GPa, though a soft crystal's error per GPa can be many times that, and those tests say nothing of a magnet's slopes."}, "notes": ["The remaining notes are on the crystal's structure and ground state.", "r²SCAN can choose the wrong magnetic order, or give one to a crystal that really has none."], "caution": "Some of these results are doubtful; see the notes after them.", "values": {"gap_slope_with_pressure_meV_per_GPa": 10.1, "gap_slope_with_log_volume_eV": -0.77, "least_direct_gap_slope_with_log_volume_eV": -0.77, "log_moment_slope_with_log_volume": 0.47, "hydrostatic_bulk_modulus_GPa": 76.3}, "structure": {"cell": {"a": 7.477, "c": 18.322}, "sites": [["Zn", "6c", 0, 0, 0.376], ["Ga", "3a", 0, 0, 0], ["Cr", "9d", 0.5, 0, 0.5], ["Se", "6c", 0, 0, 0.2411], ["Se", "18h", 0.1551, 0.8449, 0.0879]], "relaxed_in": "r²SCAN", "starting_structure": "a calculated one from the Materials Project"}, "ground_state": {"method": "r²SCAN", "program": "dft", "energy_above_hull_meV_per_atom": 34, "band_gap_eV": 0.86, "magnetic_order": "antiferromagnetic"}, "notes_on_the_results": {"notes": ["With 2% less and more volume (steps of 0.02 in ln V), and the shape and atoms relaxed, in the same magnetic order, the pressure changes by +1.60 and −1.46 GPa, which is a bulk modulus of 76.3 GPa. Each 1% of volume changes a by 0.34% and c by 0.32%.", "The r²SCAN gap changes by +14 meV when squeezed and by −17 meV when stretched, so dE/d ln V is −0.77 eV and dE/dP is 10.1 meV per GPa.", "The gap stays direct, so the least direct gap has nearly the same slope.", "The integral of the spin density's size, which is 0.77 μB per atom, changes by −0.92% when squeezed and by +0.94% when stretched, so d ln m/d ln V is 0.47.", "A slope of under 1 eV in the volume is within the method's error, so even its sign is unsure.", "The remaining notes are on the crystal's structure and ground state.", "Without a U, the gap in r²SCAN of a compound with moments on an open d shell can be several times too narrow."]}, "run_times": {"this_property": ["r²SCAN relaxation in a fixed cell, 5 runs (28 atoms, 64 k-points, spin-polarised): from 20 s (2 steps) to 48 s (4 steps) on 16 vCPUs (AMD EPYC), summing to 2.8 min.", "r²SCAN single point with band energies, 3 runs (28 atoms, 64 k-points, bands at 8 k-points, spin-polarised): 14 to 20 s each on 16 vCPUs (AMD EPYC), summing to 52 s.", "Together these used 58 vCPU-minutes."]}}